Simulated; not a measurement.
{"formula": "NiPd3Zn4", "space_group": "I4/mmm", "property": "Bader charges", "method": {"name": "r²SCAN, with Bader's analysis of the density", "program": "our DFT code", "known_error": "In our tests on over 100 crystals, our DFT code's and VASP's mean charges of an element differed by 0.01 e in the median, and by about 0.3 e at most, in perchlorates, where our DFT code's match a calculation with all the electrons."}, "notes": ["Sites are numbered by element in the order of the structure's list, and are given only where an element's atoms differ by 0.05 e or more.", "A Bader charge is not an oxidation state: in a salt it's usually smaller, and in an alloy it also counts how the atoms share the space.", "Our own script averages the atoms' charges, and gives any maximum of the density on a bond between two like atoms of a non-metal or metalloid to those atoms.", "Electrons between the atoms, as in an electride, count as an atom's unless the density has a maximum there."], "structure": {"cell": {"a": 4.315, "c": 11.497}, "sites": [["Ni", "2a", 0, 0, 0], ["Pd", "2b", 0, 0, 0.5], ["Pd", "4e", 0, 0, 0.2457], ["Zn", "8g", 0, 0.5, 0.1207]], "relaxed_in": "r²SCAN", "starting_structure": "a calculated one from the Alexandria database"}, "values": {"mean_charges_e": {"Ni": -0.15, "Pd": -0.51, "Zn": 0.42}, "charges_of_unlike_sites_e": {"Pd1": -0.55, "Pd2": -0.49}, "mean_basin_volumes_Å3": {"Ni": 12.7, "Pd": 16.5, "Zn": 11.2}}, "ground_state": {"method": "r²SCAN", "program": "our DFT code", "energy_above_hull_meV_per_atom": 32, "magnetic_order": "none"}, "run_times": {"this_property": ["Our DFT code, r²SCAN single point with Bader charges (8 atoms, 864 k-points): 28 s on 4 vCPUs (AMD EPYC)."]}}